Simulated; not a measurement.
{"title": "Bi in place of As, by its depth in GaAs(111)A-2×2", "sort": "surface segregation", "process": "epitaxy on GaAs from the vapour, or its doping, pretreatment or contamination", "equation": "Bi (deep) + As (shallow) → Bi (shallow) + As (deep)", "surface": "GaAs(111)A-2×2: one Ga vacancy in each 2×2 unit. It is clean.", "series": [{"series": "surface segregation, as the dopant changes (its sublattice: anion sites; crystal: GaAs; face: (111)A-2×2; cover: none)", "what_changes": "the dopant", "here": "Bi"}, {"series": "surface segregation, as the face changes (dopant: Bi; its sublattice: anion sites; crystal: GaAs; cover: none)", "what_changes": "the face", "here": "(111)A-2×2"}], "method": {"slab": "The slab has 10 atomic layers, and was built at the bulk's r²SCAN+rVV10 lattice constants. Its lowest two layers are held, as is the underside's ending of H on three dangling bonds in four. The top's reconstruction and cover were chosen, and weren't tested against others. The dopant was relaxed from the lattice's sites. No other form, such as an interstitial, was searched for. For this record DFT relaxed all but the 33 held atoms of the slab's 126 (BiGa₅₇As₅₉H₉), in a periodic cell of 13.83 by 13.83 Å at 60° (1.66 nm²) that is 27.5 Å high.", "dft": "Plane-wave PAW DFT in our DFT code, with a cutoff of 510 eV (around which the plane waves fade out), a 2×2 mesh of k-points shifted from Γ by 0.5 and 0.5 of a step, Gaussian smearing of 0.02 eV and a dipole correction. Structures were converged on r²SCAN+rVV10's own forces, to 0.03 eV/Å unless a doubt says otherwise, by our optimiser, in which a learned potential only chooses the next point. Each energy is then a single point with a search for lower electronic states, magnetic ones included. The values in HSE06-D3(BJ), rev-vdW-DF2, RPBE and ωB97M-V are such single points on r²SCAN+rVV10's structures, and not those methods' own minima or saddles. RPBE has no dispersion term, so can put a state that dispersion binds, as it does a large adsorbed molecule, far too high.", "search": "Each slab was relaxed by DFT from the built lattice, with no search for rebuilt forms, so a lower form may exist."}, "known_errors": ["This sort of step missed our check against measurements. Against 6 measured segregation enthalpies on Si(001) and Ge(001), r²SCAN+rVV10 was off by 0.29 eV on average (53% of their mean size), and too low in 4. On the same structures the error was 0.30 eV (53%) in HSE06-D3(BJ), 0.26 eV (47%) in rev-vdW-DF2, 0.28 eV (51%) in RPBE. Of 9 differences over 0.3 eV between those cases, r²SCAN+rVV10 had the right sign in 8, and was off by 0.39 eV (72%) on average. The references are all one laboratory's, from growth that may not have reached equilibrium, and no compound was checked.", "On our structures, mostly of non-metals, VASP's single points repeated 133 of r²SCAN+rVV10's barriers to 0.008 eV on average (1% of their mean size), and 159 reaction energies to 0.012 eV (1%). A finer k-mesh moved such values by under 0.01 eV on average (under 1%), and by 0.17 eV at most.", "Segregation energies can depend more on the k-mesh than that average, where the dopant gives a carrier. A dopant can also give its carrier to the surface's own states, and its energy then needn't have levelled off by the deep reference's layer.", "Energies are electronic ones, extrapolated to no smearing, with no zero-point, thermal or entropy terms and no spin–orbit coupling. They hold for this slab and coverage, and the slab's size wasn't varied for this case."], "values": [{"quantity": "segregation energy to the second atomic layer (a fourfold site)", "definition": "The neutral slab's energy with the Bi atom there, less that with it in the sixth atomic layer, so it's negative where the shallower site is favoured. There is one Bi atom to 166 Å² of the face, so neither state is the dilute bulk's. Where a layer has several such sites, the lowest counts.", "eV": {"r²SCAN+rVV10": -0.37, "HSE06-D3(BJ)": -0.31, "rev-vdW-DF2": -0.31, "RPBE": -0.31, "ωB97M-V": -0.36}, "agreement": "The slab's 4 methods with dispersion agree on the sign, and span 0.06 eV, or 16% of r²SCAN+rVV10's value. RPBE, without dispersion, has the same sign as r²SCAN+rVV10."}, {"quantity": "segregation energy to the second atomic layer (a threefold site)", "definition": "As for the value before, at this site.", "eV": {"r²SCAN+rVV10": -0.67, "HSE06-D3(BJ)": -0.62, "rev-vdW-DF2": -0.67, "RPBE": -0.69, "ωB97M-V": -0.57}, "agreement": "The slab's 4 methods with dispersion agree on the sign, and span 0.10 eV, or 15% of r²SCAN+rVV10's value. RPBE, without dispersion, has the same sign as r²SCAN+rVV10."}, {"quantity": "segregation energy to the fourth atomic layer", "definition": "As for the value before, at this site.", "eV": {"r²SCAN+rVV10": -0.1, "HSE06-D3(BJ)": -0.09, "rev-vdW-DF2": -0.1, "RPBE": -0.12, "ωB97M-V": -0.1}, "agreement": "The slab's 4 methods with dispersion agree on the sign, and span 0.01 eV. RPBE, without dispersion, has the same sign as r²SCAN+rVV10."}], "states": {"about": "All of these are r²SCAN+rVV10's, unless a key names another method. An atom's number is its place in the cell, and a bonded neighbour is any atom within about 1.3 times the sum of the covalent radii, which at a saddle can be a mere contact. A slab's gap and edges are those of the whole thin slab at its k-points, surface states and underside included, so they aren't the material's own. Those points omit Γ, so they can overstate even the slab's gap, and serve only to compare states. The dipole is the whole cell's, and is positive where its positive end is on top.", "each": [{"state": "Bi in the second atomic layer (a fourfold site)", "formula": "BiGa₅₇As₅₉H₉", "forms_relaxed_by_dft": 1, "bonded_neighbours_Å": {"Bi14": "Ga4 2.70, Ga2 2.70, Ga5 2.70, Ga26 2.79"}, "bader_charges_e": {"Bi14": -0.39}, "gap_eV": {"r²SCAN+rVV10": 1.36, "HSE06-D3(BJ)": 1.71}, "band_edges_from_the_vacuum_eV": {"r²SCAN+rVV10": {"highest_filled": -4.55, "lowest_empty": -3.19}, "HSE06-D3(BJ)": {"highest_filled": -4.66, "lowest_empty": -2.95}}, "dipole_e_Å": 0.04, "positions_Å": "Ga2 5.57 1.66 20.77; Ga4 9.61 3.99 20.77; Ga5 5.57 6.33 20.77; Bi14 6.91 4.00 20.98; Ga26 6.92 3.99 18.19"}, {"state": "Bi in the second atomic layer (a threefold site)", "formula": "BiGa₅₇As₅₉H₉", "forms_relaxed_by_dft": 1, "bonded_neighbours_Å": {"Bi13": "Ga4 2.65, Ga3 2.66, Ga25 2.81, As11 3.38, As21 3.38"}, "bader_charges_e": {"Bi13": -0.03}, "gap_eV": {"r²SCAN+rVV10": 1.29, "HSE06-D3(BJ)": 1.63}, "band_edges_from_the_vacuum_eV": {"r²SCAN+rVV10": {"highest_filled": -4.46, "lowest_empty": -3.18}, "HSE06-D3(BJ)": {"highest_filled": -4.56, "lowest_empty": -2.93}}, "dipole_e_Å": 0.07, "positions_Å": "Ga3 12.72 2.16 20.82; Ga4 9.34 4.10 20.83; As11 7.15 0.01 20.64; Bi13 10.13 1.57 20.98; As21 10.26 -1.79 20.64; Ga25 10.36 1.98 18.22"}, {"state": "Bi in the fourth atomic layer", "formula": "BiGa₅₇As₅₉H₉", "forms_relaxed_by_dft": 2, "bonded_neighbours_Å": {"Bi39": "Ga51 2.65, Ga29 2.67, Ga27 2.67, Ga25 2.67"}, "bader_charges_e": {"Bi39": -0.38}, "gap_eV": {"r²SCAN+rVV10": 1.3, "HSE06-D3(BJ)": 1.64}, "band_edges_from_the_vacuum_eV": {"r²SCAN+rVV10": {"highest_filled": -4.51, "lowest_empty": -3.22}, "HSE06-D3(BJ)": {"highest_filled": -4.61, "lowest_empty": -2.98}}, "dipole_e_Å": 0.02, "positions_Å": "Ga25 10.28 1.83 18.31; Ga27 14.02 3.99 18.31; Ga29 10.28 6.15 18.31; Bi39 11.53 3.99 17.36; Ga51 11.53 3.99 14.71"}, {"state": "Bi in the sixth atomic layer", "formula": "BiGa₅₇As₅₉H₉", "forms_relaxed_by_dft": 2, "bonded_neighbours_Å": {"Bi63": "Ga52 2.63, Ga49 2.64, Ga51 2.64, Ga75 2.64"}, "bader_charges_e": {"Bi63": -0.36}, "gap_eV": {"r²SCAN+rVV10": 1.33, "HSE06-D3(BJ)": 1.68}, "band_edges_from_the_vacuum_eV": {"r²SCAN+rVV10": {"highest_filled": -4.54, "lowest_empty": -3.21}, "HSE06-D3(BJ)": {"highest_filled": -4.65, "lowest_empty": -2.97}}, "dipole_e_Å": 0.03, "positions_Å": "Ga49 7.97 1.85 14.96; Ga51 11.71 3.99 14.96; Ga52 7.97 6.13 14.96; Bi63 9.23 3.99 14.07; Ga75 9.25 3.99 11.42"}]}, "run_times": ["r²SCAN+rVV10 relaxation in our DFT code, with the learned potential PET-MAD choosing the steps, 6 runs (126 atoms): 317 to 840 s each on 16 vCPUs (AMD EPYC, Intel Xeon).", "r²SCAN+rVV10 single point in our DFT code, with a search for lower electronic states, 6 runs (126 atoms): 289 to 1,180 s each on 16 vCPUs (AMD EPYC, Intel Xeon).", "rev-vdW-DF2 single point in our DFT code, with a search for lower electronic states, 4 runs (126 atoms): 308 to 627 s each on 16 vCPUs (AMD EPYC, Intel Xeon).", "RPBE single point in our DFT code, with a search for lower electronic states, 4 runs (126 atoms): 226 to 799 s each on 16 vCPUs (AMD EPYC, Intel Xeon).", "HSE06-D3(BJ) single point in our DFT code, with a search for lower electronic states, 4 runs (126 atoms): 38 to 45 s each on one H100.", "ωB97M-V single point in our DFT code, with a search for lower electronic states, 4 runs (126 atoms): 118 to 121 s each on one H100."]}